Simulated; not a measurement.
{"formula": "Sr2V2O7", "space_group": "C2/m", "property": "band gap under pressure", "method": {"name": "r²SCAN, from cells of slightly less and more volume with the shape and atoms relaxed, at 0 K", "program": "dft", "known_error": "In our tests of r²SCAN on nine mostly stiff crystals without moments, the gap's dE/d ln V was on average 1.0 eV from the measured one and its dE/dP 7 meV per GPa, though a soft crystal's error per GPa can be many times that."}, "notes": ["The remaining notes are on the crystal's structure and ground state.", "In our tests on thirteen oxides of pentavalent V, the gap in r²SCAN was from 13% narrower than the measured one to 30% wider, and more often wider."], "caution": "Some of these results are doubtful; see the notes after them.", "structure": {"cell": {"a": 7.604, "b": 9.711, "c": 4.994, "beta": 101.29}, "sites": [["Sr", "4g", 0, 0.3012, 0], ["V", "4i", 0.2186, 0, 0.4168], ["O", "2c", 0, 0, 0.5], ["O", "4i", 0.3717, 0, 0.7096], ["O", "8j", 0.2408, 0.143, 0.2331]], "relaxed_in": "r²SCAN", "starting_structure": "a calculated one from the Alexandria database"}, "values": {"gap_slope_with_pressure_meV_per_GPa": 11.9, "gap_slope_with_log_volume_eV": -0.72, "least_direct_gap_slope_with_log_volume_eV": null, "hydrostatic_bulk_modulus_GPa": 60.9}, "ground_state": {"method": "r²SCAN", "program": "dft", "energy_above_hull_meV_per_atom": 26, "band_gap_eV": 3.7, "magnetic_order": "none"}, "notes_on_the_results": {"notes": ["With 2% less and more volume (steps of 0.02 in ln V), and the shape and atoms relaxed, the pressure changes by +1.22 and −1.22 GPa, which is a bulk modulus of 60.9 GPa. Each 1% of volume changes a by 0.09%, b by 0.61% and c by 0.36%, and the angles too.", "The r²SCAN gap changes by +13 meV when squeezed and by −16 meV when stretched, so dE/d ln V is −0.72 eV and dE/dP is 11.9 meV per GPa.", "The least direct gap changes by −1 meV when squeezed and by −22 meV when stretched. Those make no single slope. The squeezed side alone gives a dE/d ln V of 0.04 eV and the stretched side −1.09, and neither counts as a result.", "A slope of under 1 eV in the volume is within the method's error, so even its sign is unsure.", "The remaining notes are on the crystal's structure and ground state.", "The crystal lies 26 meV per atom above another structure of this formula, in space group P4_1."]}, "run_times": {"this_property": ["r²SCAN relaxation in a fixed cell, 9 runs (11 atoms, 224 k-points): from 10 s (2 steps) to 33 s (5 steps) on 16 vCPUs, summing to 2.3 min.", "r²SCAN single point with band energies, 3 runs (11 atoms, 48 k-points, bands at 67 k-points): 13 to 14 s each on 4 vCPUs (AMD EPYC), summing to 41 s.", "Together these used 40 vCPU-minutes."]}}